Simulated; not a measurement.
{"formula": "K2Ce(NO3)6", "space_group": "P2_1/c", "property": "effective masses", "method": {"name": "r²SCAN without spin–orbit coupling or phonons, as the bare bands' conductivity masses, averaged over each edge's carriers at 300 K", "program": "The DFT code and BoltzTraP2 26.3.1"}, "notes": ["A carrier's mass is the harmonic mean over directions.", "The distance to the next band is the least at one k-point, among the states within 0.1 eV of the edge.", "A density-of-states mass gives the effective density of states at 300 K, and can lie under the conductivity mass where a band isn't parabolic.", "Values are capped at 50 mₑ. A heavier mass is only rough, and the interpolation's noise can make it far too light.", "Coordinates of k are in the reciprocal axes of the conventional cell.", "The remaining notes are on the crystal's structure and ground state.", "The gap in r²SCAN is typically 20 to 30% too narrow, by our tests."], "caution": "Some of these results are doubtful; see the notes after them.", "structure": {"cell": {"a": 8.348, "b": 6.717, "c": 14.871, "beta": 122.29}, "sites": [["K", "4e", 0.3882, 0.2174, 0.3407], ["Ce", "2a", 0, 0, 0], ["N", "4e", 0.1042, 0.7163, 0.8872], ["N", "4e", 0.221, 0.7316, 0.1864], ["N", "4e", 0.3319, 0.2442, 0.0479], ["O", "4e", 0.0171, 0.1449, 0.1604], ["O", "4e", 0.0453, 0.715, 0.122], ["O", "4e", 0.1493, 0.6054, 0.8406], ["O", "4e", 0.1729, 0.7044, 0.9865], ["O", "4e", 0.2418, 0.224, 0.5928], ["O", "4e", 0.2886, 0.0855, 0.9927], ["O", "4e", 0.2976, 0.6133, 0.6748], ["O", "4e", 0.3145, 0.6087, 0.2547], ["O", "4e", 0.4517, 0.1428, 0.5549]], "relaxed_in": "r²SCAN", "starting_structure": "a measured one from the Crystallography Open Database"}, "values": {"electron_mass_mₑ": "over 50", "electron_masses_by_direction_mₑ": {"along a": "over 50", "along b": "over 50", "normal to the ab plane": "over 50"}, "electron_density_of_states_mass_mₑ": "over 50", "conduction_bottom_at": "zone-boundary point k = (0.5, 0, 0)", "distance_to_the_next_conduction_band_eV": 0.0, "hole_mass_mₑ": "over 50", "hole_masses_by_direction_mₑ": {"along b": 32, "along c": "over 50", "normal to the bc plane": "over 50"}, "hole_density_of_states_mass_mₑ": 24, "effective_density_of_valence_states_at_300_K_per_cm3": 2.9e+21, "valence_top_at": "near k = (0, 0.4, 0)", "distance_to_the_next_valence_band_eV": 0.0}, "ground_state": {"method": "r²SCAN", "program": "dft", "energy_above_hull_meV_per_atom": 0, "magnetic_order": "none"}, "notes_on_the_results": {"notes": ["The conduction band comes within 0.02 eV of its bottom at a point near k = (0, 0.4, 0) too.", "Electrons, whose edge lies at the zone-boundary point k = (0.5, 0, 0): 3700 mₑ along a, 14000 along b and 83000 normal to the ab plane, with a harmonic mean of 8400. Their band comes within 0.02 eV of that edge at a point near k = (0, 0.4, 0), where the gap counts as direct. Their density-of-states mass, with all bands and valleys, is 58 mₑ. Two bands meet at the edge, to within 5 meV.", "Holes, whose edge lies at a point near k = (0, 0.4, 0): 32.2 mₑ along b, 72 along c and 300 normal to the bc plane, with a harmonic mean of 62. Their density-of-states mass, with all bands and valleys, is 23.7 mₑ. At the edge's own wavevector, the next band lies 0.03 eV lower. Among the states within 0.1 eV of the edge, that vertical distance falls to zero.", "The conduction band may be cerium's 4f, which r²SCAN misplaces.", "A check of the slopes at some points suggests that the interpolation makes the holes about 10% too heavy."], "on_the_method": {"known_error": "We have no test on bands as narrow as its electrons' and holes', whose masses depend strongly on the functional, and whose real carriers often hop as small polarons."}}, "run_times": {"this_property": ["r²SCAN single point with band energies, 5 runs (54 atoms, 18 k-points): from 13 s (bands at 1 k-point) to 2.0 min (bands at 320 k-points) on 16 vCPUs (AMD EPYC), summing to 5.3 min.", "BoltzTraP2, band interpolation and Boltzmann transport (54 atoms, 26 bands, 53 irreducible k-points): 6 s on 4 vCPUs (AMD EPYC).", "Together these used 86 vCPU-minutes."]}}